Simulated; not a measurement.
{"material": "amorphous SiO₂/largely crystalline HfO₂ with an oxide layer of 50% P and 50% W", "family": "dipole layers between amorphous silica and largely crystalline hafnia", "design": {"dopant": "W", "codopant": "P", "share": 50}, "added_cations_1e14_per_cm2": {"P": 3.63, "W": 3.63}, "method": "Learned potentials made this structure. NEP89 quenched the two films, and PET-MAD relaxed them, and then, with every mass set to 25 u, melted the middle of the stack at 5000 K, held it at 3200 K for 4.5 ps, cooled it to 1400 K in 9 ps and then to 100 K, and relaxed it. r²SCAN at 500 eV (PAW, Γ point, dipole correction) then relaxed it for up to 12 steps, towards 0.12 eV/Å. Atoms tagged 0 stayed where the potentials put them, and those tagged 2 moved as one body. The undoped stacks' and crystalline oxides' values were calculated beforehand in the DFT code, with the same PAW files. A threshold shift is the vacuum step of a blank, which is the same stack with a layer of HfO₂, less this stack's. In trials with P alone, no chain of bonds joined the silica to the hafnia in 3 of 16 cells. The shift of such a cell is that of two separate faces with the oxide between them, and not of a bonded gate stack.", "check_against_measurements": "This method missed its check: for six elements, differences between mean shifts were 0.32 V off, where 0.25 was allowed and predicting no change gives 0.44. That supports a large change's direction, and not its size. The other quantities are unchecked. No measured shift was compared for P. No measured shift was compared for W.", "limits": "There is no silicon channel, gate metal or fixed charge, and the layer was put at the interface by hand. The potentials have no explicit long-range electrostatics. PET-MAD's energies favour large dipoles more than r²SCAN's do, so it probably exaggerates differences between layers. The slab's free faces can set its gap. The melt's height is fixed by an assumed volume for each oxide, which the added thickness mostly repeats.", "note": "This is one small glass. Its step scatters from glass to glass by 0.6 to 1.2 V, depending on the layer, so only the mean of many is a prediction. A state's shares are as the DFT code divides it among the atoms, and another division would give other shares.", "zero_of_the_shifts": "The blank only adds HfO₂ to HfO₂, which should shift nothing, yet its vacuum step lies 0.26 ± 0.05 V from that of the stack with no layer, for an unknown cause. So the zero of these shifts is unsure by about that much, and those from the blank were mostly more negative than the measured ones.", "threshold_shift_of_all_cells_V": {"mean": -0.335, "standard_error": 0.097, "cells": 124, "mean_from_the_stack_with_no_layer": -0.058}, "r2SCAN": {"vacuum_step_hafnia_less_silica_eV": -0.852, "slab_gap_eV": 3.079, "highest_filled_state_shares": {"O": 0.93, "Si": 0.0, "Hf": 0.06, "P": 0.0, "W": 0.0}, "lowest_empty_state_shares": {"O": 0.4, "Si": 0.01, "Hf": 0.03, "P": 0.01, "W": 0.55}, "threshold_shift_V": 0.104, "largest_force_left_eV_per_angstrom": 0.05, "dopants": {"P": {"effective_coordination_number": 3.93, "oxygen_bond_angstrom": 1.535, "share_of_its_oxygens_on_Si": 0.27, "share_of_its_oxygens_on_Hf": 0.53}, "W": {"effective_coordination_number": 4.75, "oxygen_bond_angstrom": 1.847, "share_of_its_oxygens_on_Si": 0.21, "share_of_its_oxygens_on_Hf": 0.58}}, "Si_O_Si_bridges": 44, "oxygens_on_one_Si": 8, "O_O_bonds": 0}, "structure_from_the_learned_potentials": {"cell_angstrom": [10.5, 10.5, 30.0], "elements": "O Si Si O Si Si O O O O O O O O Si Si O Si O O Si O Si O O O O O O O O O Si Si Si Si O Si O O O O O O O O O Si Si Si O O Si O Si Si Si O O Si O Si O O O O O O O O Si O O O O Hf O Hf Hf O O Hf O O Hf O O O O O O O O O Hf O O O O Hf Hf O Hf Hf Hf O O Hf O Hf O O Hf Hf Hf O Hf O Hf Hf O Hf O O O O O O O O O O O O Hf O O Hf O O Hf Hf O O O O P O P O O O O O O W O W O O O W O O O O W P O O O P O O", "tags": "001111010100100111101010100001111000001110011111100001000101111000001001212112212111211222221112121212211222212222211212111111122121111222211212111111111111111111111111111111", "positions_angstrom": [[3.792, 8.636, 7.437], [7.759, 6.128, 5.704], [9.775, 1.248, 9.284], [5.619, 9.122, 11.996], [0.018, 8.751, 8.741], [3.083, 0.903, 11.122], [2.529, 9.743, 5.508], [4.235, 5.034, 9.625], [0.84, 8.974, 7.311], [9.654, 7.389, 8.744], [9.82, 1.981, 7.839], [0.315, 0.647, 5.819], [1.045, 8.556, 10.056], [5.934, 2.507, 5.413], [5.158, 8.145, 8.178], [5.858, 0.187, 11.493], [10.205, 5.301, 13.479], [3.2, 1.073, 8.808], [6.797, 1.408, 12.083], [5.305, 6.587, 7.796], [10.16, 9.422, 13.514], [7.894, 6.068, 7.315], [4.266, 4.951, 11.24], [7.062, 10.428, 5.368], [6.164, 2.701, 9.82], [6.581, 5.103, 5.256], [7.075, 1.338, 7.566], [5.059, 8.904, 5.13], [7.426, 7.683, 5.295], [4.986, 8.176, 9.754], [4.464, 0.904, 11.891], [6.225, 0.145, 9.891], [8.917, 3.811, 10.52], [0.003, 4.905, 5.843], [1.467, 10.311, 6.592], [2.9, 5.617, 5.637], [6.392, 8.9, 7.436], [5.436, 4.038, 5.721], [5.22, 3.82, 11.9], [4.757, 6.443, 11.754], [8.719, 2.263, 9.984], [0.161, 3.307, 5.69], [8.515, 2.015, 5.517], [7.788, 3.83, 11.675], [2.011, 0.69, 12.281], [0.384, 1.285, 10.488], [2.934, 2.155, 10.034], [0.545, 1.346, 12.113], [6.089, 1.413, 8.848], [7.073, 1.446, 5.947], [10.377, 5.223, 7.442], [4.625, 1.343, 8.145], [3.629, 8.592, 5.801], [8.555, 4.947, 9.436], [6.535, 8.962, 5.796], [9.963, 1.967, 6.219], [4.356, 5.309, 8.061], [10.406, 4.214, 10.948], [9.2, 5.596, 5.122], [6.477, 2.908, 11.424], [3.161, 10.318, 9.877], [4.637, 7.99, 11.305], [9.647, 10.122, 9.016], [1.372, 5.433, 5.169], [4.016, 4.548, 5.05], [2.956, 5.472, 7.262], [5.168, 4.098, 7.336], [2.117, 0.875, 7.666], [9.977, 0.418, 12.915], [3.246, 7.139, 5.229], [9.157, 5.873, 8.294], [1.708, 3.672, 16.135], [4.239, 7.432, 24.95], [0.693, 2.4, 18.015], [0.741, 10.246, 24.905], [5.824, 9.867, 20.719], [4.102, 9.24, 21.357], [0.741, 3.627, 23.415], [4.241, 8.878, 23.428], [7.908, 6.255, 21.06], [5.993, 5.042, 22.934], [2.666, 5.006, 20.86], [2.487, 6.564, 19.299], [5.05, 9.898, 18.842], [4.24, 3.626, 23.418], [3.329, 1.577, 16.366], [1.003, 1.101, 20.85], [5.993, 10.291, 22.944], [0.74, 4.992, 24.89], [7.738, 10.246, 24.905], [7.743, 4.993, 24.89], [2.491, 5.04, 22.934], [6.182, 7.903, 19.929], [2.379, 9.562, 19.079], [2.83, 0.351, 20.617], [7.738, 2.188, 24.946], [9.781, 9.248, 19.335], [7.738, 7.433, 24.949], [3.071, 1.517, 18.838], [5.99, 6.288, 24.52], [6.164, 8.592, 17.586], [4.239, 2.186, 24.948], [0.741, 8.88, 23.431], [9.89, 0.007, 20.896], [3.569, 10.338, 17.435], [2.491, 2.512, 23.133], [9.491, 7.765, 23.139], [7.74, 8.879, 23.429], [9.489, 10.292, 22.949], [5.822, 6.2, 20.988], [5.99, 7.765, 23.137], [2.49, 10.293, 22.946], [9.49, 6.287, 24.52], [9.489, 1.045, 24.529], [2.49, 6.288, 24.52], [0.804, 8.945, 21.285], [9.395, 4.864, 20.772], [0.74, 2.188, 24.945], [8.373, 7.794, 19.789], [5.99, 1.041, 24.527], [9.262, 6.435, 15.613], [0.603, 5.375, 15.393], [10.136, 6.586, 19.888], [4.894, 1.202, 20.792], [7.832, 7.516, 18.003], [2.6, 4.181, 18.941], [4.95, 9.557, 16.362], [9.49, 2.513, 23.135], [4.244, 10.244, 24.902], [4.095, 4.089, 17.144], [4.242, 4.992, 24.891], [7.492, 10.366, 17.937], [3.958, 6.429, 21.377], [0.767, 4.242, 21.28], [1.002, 8.105, 19.371], [9.491, 5.04, 22.933], [5.989, 2.513, 23.134], [7.739, 3.627, 23.416], [2.491, 7.766, 23.138], [4.103, 3.648, 21.33], [5.879, 2.998, 20.427], [2.49, 1.043, 24.528], [7.847, 9.304, 21.252], [0.74, 7.432, 24.949], [0.824, 8.772, 12.552], [2.747, 4.536, 11.614], [1.509, 7.981, 11.424], [2.267, 9.384, 16.154], [9.861, 3.134, 17.76], [7.641, 3.593, 21.275], [9.389, 3.839, 19.022], [8.846, 8.502, 13.369], [1.182, 6.529, 11.539], [5.572, 4.824, 19.606], [0.697, 2.792, 12.814], [2.608, 2.844, 17.427], [9.839, 4.061, 16.575], [8.059, 7.256, 14.595], [2.291, 6.038, 16.685], [8.516, 1.157, 19.86], [6.98, 8.159, 15.644], [3.504, 5.719, 17.877], [2.024, 4.891, 13.983], [3.018, 8.31, 11.586], [0.033, 9.506, 15.111], [1.162, 7.366, 14.984], [1.064, 4.621, 12.458], [1.028, 8.547, 15.939], [8.803, 1.957, 17.478], [7.109, 6.116, 13.764], [4.8, 6.922, 17.632], [7.809, 1.225, 18.495], [0.506, 8.11, 17.303], [6.594, 2.14, 18.693]]}, "structure_after_r2SCAN": {"cell_angstrom": [10.5, 10.5, 30.0], "elements": "O Si Si O Si Si O O O O O O O O Si Si O Si O O Si O Si O O O O O O O O O Si Si Si Si O Si O O O O O O O O O Si Si Si O O Si O Si Si Si O O Si O Si O O O O O O O O Si O O O O Hf O Hf Hf O O Hf O O Hf O O O O O O O O O Hf O O O O Hf Hf O Hf Hf Hf O O Hf O Hf O O Hf Hf Hf O Hf O Hf Hf O Hf O O O O O O O O O O O O Hf O O Hf O O Hf Hf O O O O P O P O O O O O O W O W O O O W O O O O W P O O O P O O", "tags": "001111010100100111101010100001111000001110011111100001000101111000001001212112212111211222221112121212211222212222211212111111122121111222211212111111111111111111111111111111", "positions_angstrom": [[3.792, 8.636, 7.437], [7.759, 6.128, 5.704], [9.788, 1.263, 9.287], [5.596, 9.136, 11.992], [0.012, 8.758, 8.732], [3.085, 0.913, 11.118], [2.529, 9.743, 5.508], [4.233, 5.037, 9.619], [0.84, 8.974, 7.311], [9.647, 7.395, 8.739], [9.82, 1.981, 7.839], [0.315, 0.647, 5.819], [1.071, 8.578, 10.007], [5.934, 2.507, 5.413], [5.158, 8.145, 8.178], [5.852, 0.201, 11.498], [10.123, 5.28, 13.438], [3.202, 1.079, 8.809], [6.789, 1.422, 12.081], [5.305, 6.587, 7.796], [10.045, 9.574, 13.402], [7.894, 6.068, 7.315], [4.257, 4.967, 11.235], [7.062, 10.428, 5.368], [6.171, 2.71, 9.815], [6.581, 5.103, 5.256], [7.075, 1.338, 7.566], [5.059, 8.904, 5.13], [7.426, 7.683, 5.295], [4.945, 8.186, 9.751], [4.46, 0.913, 11.89], [6.225, 0.152, 9.894], [8.918, 3.819, 10.515], [0.003, 4.905, 5.843], [1.467, 10.311, 6.592], [2.9, 5.617, 5.637], [6.392, 8.9, 7.436], [5.436, 4.038, 5.721], [5.22, 3.84, 11.882], [4.703, 6.47, 11.743], [8.724, 2.261, 9.991], [0.161, 3.307, 5.69], [8.515, 2.015, 5.517], [7.792, 3.835, 11.669], [1.998, 0.697, 12.26], [0.436, 1.36, 10.439], [2.952, 2.165, 10.03], [0.576, 1.438, 12.069], [6.088, 1.418, 8.85], [7.073, 1.446, 5.947], [10.377, 5.223, 7.442], [4.625, 1.343, 8.145], [3.629, 8.592, 5.801], [8.54, 4.946, 9.426], [6.535, 8.962, 5.796], [9.963, 1.967, 6.219], [4.356, 5.309, 8.061], [10.407, 4.229, 10.922], [9.2, 5.596, 5.122], [6.477, 2.921, 11.423], [3.167, 10.326, 9.874], [4.594, 8.017, 11.306], [9.656, 10.133, 9.03], [1.372, 5.433, 5.169], [4.016, 4.548, 5.05], [2.956, 5.472, 7.262], [5.168, 4.098, 7.336], [2.117, 0.875, 7.666], [9.92, 0.563, 12.794], [3.246, 7.139, 5.229], [9.157, 5.873, 8.294], [1.564, 3.958, 16.003], [4.032, 7.764, 24.82], [0.525, 2.72, 17.906], [0.534, 10.578, 24.775], [5.638, 10.188, 20.578], [3.908, 9.593, 21.216], [0.534, 3.958, 23.285], [4.034, 9.21, 23.298], [7.708, 6.549, 20.902], [5.786, 5.373, 22.803], [2.48, 5.325, 20.741], [2.35, 6.879, 19.188], [4.874, 10.172, 18.697], [4.033, 3.957, 23.287], [3.109, 1.866, 16.243], [0.793, 1.399, 20.71], [5.786, 10.623, 22.813], [0.533, 5.323, 24.76], [7.531, 10.577, 24.774], [7.536, 5.324, 24.76], [2.284, 5.372, 22.804], [6.01, 8.216, 19.816], [2.188, 9.878, 18.95], [2.617, 0.663, 20.481], [7.531, 2.52, 24.816], [9.614, 9.55, 19.191], [7.531, 7.764, 24.818], [2.926, 1.827, 18.727], [5.782, 6.62, 24.39], [5.998, 8.913, 17.391], [4.031, 2.518, 24.818], [0.534, 9.211, 23.3], [9.674, 0.315, 20.754], [3.418, 10.645, 17.293], [2.284, 2.843, 23.002], [9.284, 8.097, 23.008], [7.533, 9.211, 23.298], [9.282, 10.623, 22.818], [5.615, 6.541, 20.878], [5.782, 8.097, 23.007], [2.283, 10.624, 22.815], [9.282, 6.618, 24.39], [9.282, 1.376, 24.399], [2.283, 6.619, 24.39], [0.595, 9.255, 21.157], [9.212, 5.186, 20.645], [0.533, 2.52, 24.814], [8.188, 8.105, 19.656], [5.783, 1.372, 24.396], [9.141, 6.746, 15.424], [0.488, 5.626, 15.295], [9.959, 6.889, 19.763], [4.785, 1.54, 20.614], [7.684, 7.902, 17.848], [2.405, 4.48, 18.834], [4.839, 9.975, 16.19], [9.282, 2.844, 23.004], [4.037, 10.576, 24.772], [3.954, 4.348, 17.073], [4.034, 5.323, 24.76], [7.296, 10.728, 17.722], [3.768, 6.753, 21.31], [0.575, 4.562, 21.154], [0.831, 8.408, 19.254], [9.284, 5.372, 22.802], [5.781, 2.844, 23.003], [7.532, 3.959, 23.285], [2.284, 8.098, 23.008], [3.906, 3.958, 21.198], [5.663, 3.345, 20.226], [2.283, 1.374, 24.397], [7.671, 9.631, 21.112], [0.533, 7.764, 24.819], [0.689, 8.844, 12.459], [2.739, 4.557, 11.595], [1.464, 8.034, 11.407], [2.153, 9.611, 16.044], [9.696, 3.457, 17.651], [7.394, 3.923, 21.114], [9.194, 4.138, 18.91], [8.675, 8.74, 13.26], [1.131, 6.585, 11.514], [5.246, 5.218, 19.433], [0.797, 2.854, 12.812], [2.441, 3.147, 17.324], [9.689, 4.414, 16.489], [7.862, 7.458, 14.426], [2.192, 6.285, 16.624], [8.303, 1.456, 19.686], [6.644, 8.226, 15.445], [3.415, 6.003, 17.816], [1.994, 5.181, 13.913], [2.969, 8.357, 11.617], [-0.079, 9.692, 14.992], [1.09, 7.587, 14.875], [1.054, 4.694, 12.445], [0.925, 8.764, 15.828], [8.651, 2.288, 17.318], [7.091, 6.258, 13.498], [4.64, 7.267, 17.484], [7.621, 1.568, 18.31], [0.384, 8.325, 17.182], [6.432, 2.521, 18.491]]}, "run_times": ["melt and quench of 2 cells with the learned potential PET-MAD, 64 runs (174 atoms): 2,220 to 6,675 s each on 4 vCPUs (AMD EPYC, Intel Xeon).", "r²SCAN relaxation, 128 runs (174 atoms): 137 to 687 s each on 16 vCPUs (AMD EPYC, Intel Xeon).", "HSE06 single point, 4 runs (174 atoms): 412 to 804 s each on 16 vCPUs (AMD EPYC, Intel Xeon)."]}